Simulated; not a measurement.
{"formula": "SrAu2Zn", "space_group": "Pnma", "property": "Mössbauer parameters", "of": {"nucleus": "197Au"}, "method": {"name": "r²SCAN", "program": "dft", "known_error": "Those of linear gold(I) were 11 to 38% too small, and those of square-planar gold(III) up to 1.9 mm/s off, most of all where the measured one is near zero."}, "notes": ["Spin–orbit coupling is left out, which can move the gradients at and beside Au. In our tests it moved some heavy elements' by next to nothing, and Bi's in Bi₂Se₃ by over half.", "The line was fitted to shifts from −1.47 to +2.45 mm/s, so one outside that range may be further off."], "values": {"sites": {"Au": {"isomer_shift_mm_per_s": null, "quadrupole_splitting_mm_per_s": -2.51, "Vzz_1e21_V_per_m2": -21.5, "asymmetry": 0.8, "Vzz_axis": "towards a neighbouring Zn"}}}, "structure": {"cell": {"a": 7.934, "b": 7.247, "c": 6.069}, "sites": [["Sr", "4c", 0.0283, 0.25, 0.1393], ["Au", "8d", 0.1741, 0.0565, 0.5862], ["Zn", "4c", 0.3707, 0.25, 0.8584]], "relaxed_in": "r²SCAN", "starting_structure": "a calculated one from the Alexandria database"}, "ground_state": {"method": "r²SCAN", "program": "dft", "energy_above_hull_meV_per_atom": 26, "magnetic_order": "none"}, "notes_on_the_results": {"notes": ["The parameters are for atoms at rest. Velocities are for the γ ray of 77.3 keV. The splitting has the sign of eQVzz, for the ground level's tabulated quadrupole moment Q of +547 mb (Stone, IAEA, INDC(NDS)-0833, 2021).", "At Au the isomer shift comes out as +4.45 mm/s.", "By Löwdin's projections in the DFT code, Au's d orbitals hold 9.74 electrons, and dxy + dx²−y² − (dxz + dyz)/2 − dz² is +0.02, with z along the axis of Vzz. These counts move charge from anions to cations, so they compare only between sites with like neighbours, and to about 0.03 electron. A positive imbalance makes Vzz more positive, but uneven p orbitals, which aren't counted, often outweigh it.", "The isomer shift is against a source in Pt, from the density at the nucleus by a straight line that is fitted to the measured shifts of 12 sites. It misses those by nearly a fifth of their range, so the shift isn't given as a value."]}, "run_times": {"this_property": ["r²SCAN single point with electric field gradients (16 atoms, 560 k-points): 2.2 min on 4 vCPUs (Intel Xeon).", "r²SCAN single point with electric field gradients on a coarser k-mesh as a check (16 atoms, 240 k-points): 89 s on 4 vCPUs (Intel Xeon).", "r²SCAN single point (16 atoms, 240 k-points): 28 s on 16 vCPUs (Intel Xeon).", "Together these used 22 vCPU-minutes."]}}